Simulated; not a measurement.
{"formula": "KSn2VF8", "space_group": "P-1", "property": "magnetocrystalline anisotropy and orbital moments", "method": {"name": "r²SCAN with spin–orbit coupling, in the projected form, by second variation", "program": "dft", "known_error": "Our tests hardly cover such a crystal, and so don't give its error. r²SCAN has no unique form for spins that can tilt. On 60 random magnets with small cells, in the DFT code but with older PAW data and coarser k-meshes, the spin–orbit part in its multicollinear form, which we trust less, differed from the projected form's by a median of 21%, and had the other sign for 6. In the projected form, second variation came within 10% of self-consistent runs for 56 of the 58 of those that had both."}, "notes": ["These values belong to the calculated collinear order, which may well not be the real one, and another order would have others.", "The anisotropy is for 0 K, and includes the dipolar energy. We haven't tested the orbital moments against measurements.", "The remaining notes are on the crystal's structure and ground state.", "In our tests on five chlorides and bromides, the gap in r²SCAN with a U was up to 1.5 eV too narrow. We have tested no fluoride, whose gap may be several eV too narrow.", "r²SCAN+U+rVV10 can choose the wrong magnetic order, or give one to a crystal that really has none."], "caution": "Some of these results are doubtful; see the notes after them.", "structure": {"cell": {"a": 5.296, "b": 5.056, "c": 7.036, "alpha": 95.89, "beta": 97.25, "gamma": 90.75}, "sites": [["K", "1a", 0, 0, 0], ["Sn", "2i", 0.5044, 0.5011, 0.2624], ["V", "1b", 0, 0, 0.5], ["F", "2i", 0.028, 0.289, 0.3528], ["F", "2i", 0.2604, 0.1563, 0.7227], ["F", "2i", 0.2591, 0.832, 0.3618], ["F", "2i", 0.2841, 0.5895, 0.0065]], "relaxed_in": "r²SCAN+U+rVV10 (U = 1 eV on V)", "starting_structure": "a calculated one from the Alexandria database"}, "values": {"anisotropy_constant_MJ_per_m3": 0.031, "anisotropy_energy_meV_per_magnetic_atom": 0.036, "easy_axis": "[0.15 1 −0.56]", "hard_axis": "[1 0.67 0.77]", "direction_is_clear_of_the_known_error": false, "spin_magnetisation_T": 0.13, "orbital_moments_μB": {"spins along [0.15 1 −0.56]": {"V": -0.044}, "spins along [1 −0.75 −0.44]": {"V": -0.038}}}, "ground_state": {"method": "r²SCAN+U+rVV10", "program": "dft", "energy_above_hull_meV_per_atom": 34, "magnetic_order": "ferromagnetic", "kind_of_order_is_decided_in_this_method": false}, "notes_on_the_results": {"notes": ["These values may be far off, even in sign, since it is an insulator whose V has 2 of one spin's d orbitals, and none of the other's, over 80% full.", "Spin–orbit coupling is added to the collinear state by second variation. In r²SCAN the spin moments within atomic spheres are V 1.51 μB. This calculation leaves out the U, so its moments and gap differ from the ground state's. Without spin–orbit coupling, and on a rough k-mesh, the gap is about 1.2 eV.", "The easiest direction comes out as [0.15 1 −0.56]. Spins along [1 −0.75 −0.44] cost 0.0359 meV per magnetic atom more, and along [1 0.67 0.77], the hardest, 0.2095. The barrier between the first two is K = 0.0310 MJ/m³. K is less than semilocal functionals usually miss by in an insulator, so which direction is easier isn't settled.", "In meV per magnetic atom, the energy along [1 −0.75 −0.44] less that along [0.15 1 −0.56] is made of +0.0357 from spin–orbit coupling in second variation and +0.0003 from the dipolar fields between the atoms (without a sample's shape). Half the change in each element's spin–orbit energy is K −0.0001, Sn +0.0028, V +0.0257, F +0.0072. That splits what two elements cause together equally between them, and would add up to the first part if second order were exact.", "Orbital moments are means over a site's atoms, projected on orthogonalised (Löwdin) atomic orbitals, in second variation, and positive where parallel to the atom's spin.", "The anisotropy field 2|K|/M would be 0.62 T and the hardness 1.57, but no field, magnetic hardness or energy product is given as a value, since K's sign isn't settled.", "The dipolar part is summed over the spin density of the run without spin–orbit coupling. It leaves out each atom's field on itself, taking an atom to be all the points that lie nearest to it. With touching spheres as the atoms, it would be −0.0009 meV per magnetic atom, in place of +0.0003.", "In its projected form, r²SCAN sees the spin density only along the direction that is being tested, so a tilt of the spins away from that direction has no exchange field.", "The finest k-mesh has 480 points, with a smearing of 0.05 eV. The directions are compared by their free energies at that smearing. The PAW data and the cutoff, of 627 eV, are the defaults of the DFT code.", "The remaining notes are on the crystal's structure and ground state.", "The crystal's relaxation moved far from the starting structure.", "The crystal's strongest bonds, judged by their lengths, formed layers before its relaxation, and now form a three-dimensional network.", "The magnetic order is undecided, since the lowest states are too close to rank with confidence."]}, "run_times": {"this_property": ["r²SCAN single point (12 atoms, 60 k-points, spin-polarised): 22 s on 4 vCPUs (Intel Xeon).", "NumPy and SciPy, dipolar sum over the spin density: 9 s on 4 vCPUs (Intel Xeon).", "r²SCAN single point with force-theorem magnetic anisotropy, continued from the converged state (12 atoms, 60 k-points, 480-point k-mesh for the non-self-consistent bands, spin-polarised): 3.6 min on 4 vCPUs (Intel Xeon).", "Together these used 17 vCPU-minutes."]}}